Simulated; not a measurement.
{"series": "Ions by the loss of NMe2 from SnMeₙ(NMe2), in the gas", "what_changes": "the number of Me ligands, n", "about": "These values are gathered from the members' own records, and the series may have further members that aren't given here. A pair of members is compared in the methods that have both. The methods disagree on it if two put it in opposite orders, each by more than any stated margin, and it's otherwise too close to tell if one is within that margin. Signs are counted likewise. A percentage is null where the mean size is within the margin. Agreement between methods doesn't show that they're right.", "quantities": [{"quantity": "the threshold at 0 K of dissociative attachment, with the electron on what is lost, in eV", "methods_and_checks": ["A threshold is the least energy that an electron has to bring for the parts at rest, with no barrier or resonance calculated, and a negative one means that the step gives out energy. Single points in PySCF, in a triple-zeta basis with diffuse functions (quadruple zeta for CCSD(T)), on ωB97X-D3(BJ) structures, with a shared spin–orbit shift and, unless the value is vertical, zero-point energy. A member may never have been made. Each ion has the lowest form that any start reached. Other isomers weren't searched for, and may lie lower. Thresholds of attachment aren't checked against measurements."], "members": [{"member": "e⁻ + Sn(NMe2) → Sn + NMe2⁻", "note": "One determinant may give only part of the spin–orbit lowering of the free Sn, so thresholds that produce it may be too high.", "ωB97M-V": 2.0, "PBE0-D3(BJ)": 2.05, "r²SCAN-D4": 2.04, "B2GP-PLYP-D3(BJ)": 2.15, "CCSD(T)": 2.07}, {"member": "e⁻ + SnMe(NMe2) → SnMe + NMe2⁻", "ωB97M-V": 2.2, "PBE0-D3(BJ)": 2.21, "r²SCAN-D4": 2.17, "B2GP-PLYP-D3(BJ)": 2.33, "CCSD(T)": 2.31}, {"member": "e⁻ + SnMe2(NMe2) → SnMe2 + NMe2⁻", "ωB97M-V": 1.07, "PBE0-D3(BJ)": 1.16, "r²SCAN-D4": 1.18, "B2GP-PLYP-D3(BJ)": 1.12, "CCSD(T)": 1.11}, {"member": "e⁻ + SnMe3(NMe2) → SnMe3 + NMe2⁻", "ωB97M-V": 2.24, "PBE0-D3(BJ)": 2.17, "r²SCAN-D4": 2.02, "B2GP-PLYP-D3(BJ)": 2.29, "CCSD(T)": 2.32}], "agreement": {"margin": 0.05, "all methods": {"on_each_member's_sign": {"agree": 4, "disagree": 0}, "on_each_pair's_order": {"agree": 4, "disagree": 0, "too_close_to_tell": 2}}, "PBE0-D3(BJ) against ωB97M-V": {"on_each_member's_sign": {"agree": 4, "disagree": 0}, "on_each_pair's_order": {"agree": 5, "disagree": 0, "too_close_to_tell": 1}, "mean_difference": 0.02, "mean_absolute_difference_as_percent_of_the_mean_size": 2.9, "mean_absolute_difference_in_changes_between_members_as_percent_of_their_mean_size": 14.0}, "r²SCAN-D4 against ωB97M-V": {"on_each_member's_sign": {"agree": 4, "disagree": 0}, "on_each_pair's_order": {"agree": 4, "disagree": 0, "too_close_to_tell": 2}, "mean_difference": -0.025, "mean_absolute_difference_as_percent_of_the_mean_size": 5.3, "mean_absolute_difference_in_changes_between_members_as_percent_of_their_mean_size": 28.6}, "B2GP-PLYP-D3(BJ) against ωB97M-V": {"on_each_member's_sign": {"agree": 4, "disagree": 0}, "on_each_pair's_order": {"agree": 5, "disagree": 0, "too_close_to_tell": 1}, "mean_difference": 0.095, "mean_absolute_difference_as_percent_of_the_mean_size": 5.1, "mean_absolute_difference_in_changes_between_members_as_percent_of_their_mean_size": 10.2}, "CCSD(T) against ωB97M-V": {"on_each_member's_sign": {"agree": 4, "disagree": 0}, "on_each_pair's_order": {"agree": 5, "disagree": 0, "too_close_to_tell": 1}, "mean_difference": 0.075, "mean_absolute_difference_as_percent_of_the_mean_size": 4.0, "mean_absolute_difference_in_changes_between_members_as_percent_of_their_mean_size": 5.9}}}, {"quantity": "the threshold at 0 K of dissociative ionisation, in eV", "methods_and_checks": ["A threshold is the least energy that an electron has to bring for the parts at rest, with no barrier or resonance calculated, and a negative one means that the step gives out energy. Single points in PySCF, in a triple-zeta basis with diffuse functions (quadruple zeta for CCSD(T)), on ωB97X-D3(BJ) structures, with a shared spin–orbit shift and, unless the value is vertical, zero-point energy. A member may never have been made. Each ion has the lowest form that any start reached. Other isomers weren't searched for, and may lie lower. The check that follows covers only the members that are marked as within it. On 16 measured thresholds of dissociative ionisation (of halomethanes, three hydrides and three carbonyls), ωB97M-V is off by a mean of 0.25 eV (2.1%), which passes the limit of 3% that was set beforehand, as do its trends."], "members": [{"member": "e⁻ + Sn(NMe2) → Sn⁺ + NMe2 + 2 e⁻", "ωB97M-V": 9.51, "PBE0-D3(BJ)": 9.6, "r²SCAN-D4": 9.69, "B2GP-PLYP-D3(BJ)": 9.67, "CCSD(T)": 9.71}, {"member": "e⁻ + SnMe(NMe2) → SnMe⁺ + NMe2 + 2 e⁻", "ωB97M-V": 9.39, "PBE0-D3(BJ)": 9.39, "r²SCAN-D4": 9.44, "B2GP-PLYP-D3(BJ)": 9.51, "CCSD(T)": 9.6}, {"member": "e⁻ + SnMe2(NMe2) → SnMe2⁺ + NMe2 + 2 e⁻", "ωB97M-V": 9.2, "PBE0-D3(BJ)": 9.13, "r²SCAN-D4": 9.13, "B2GP-PLYP-D3(BJ)": 9.25, "CCSD(T)": 9.39}, {"member": "e⁻ + SnMe3(NMe2) → SnMe3⁺ + NMe2 + 2 e⁻", "ωB97M-V": 9.01, "PBE0-D3(BJ)": 8.86, "r²SCAN-D4": 8.82, "B2GP-PLYP-D3(BJ)": 9.04, "CCSD(T)": 9.19}], "agreement": {"margin": 0.05, "all methods": {"on_each_member's_sign": {"agree": 4, "disagree": 0}, "on_each_pair's_order": {"agree": 6, "disagree": 0}}, "PBE0-D3(BJ) against ωB97M-V": {"on_each_member's_sign": {"agree": 4, "disagree": 0}, "on_each_pair's_order": {"agree": 6, "disagree": 0}, "mean_difference": -0.0325, "mean_absolute_difference_as_percent_of_the_mean_size": 0.8, "mean_absolute_difference_in_changes_between_members_as_percent_of_their_mean_size": 46.7}, "r²SCAN-D4 against ωB97M-V": {"on_each_member's_sign": {"agree": 4, "disagree": 0}, "on_each_pair's_order": {"agree": 6, "disagree": 0}, "mean_difference": -0.0075, "mean_absolute_difference_as_percent_of_the_mean_size": 1.3, "mean_absolute_difference_in_changes_between_members_as_percent_of_their_mean_size": 72.8}, "B2GP-PLYP-D3(BJ) against ωB97M-V": {"on_each_member's_sign": {"agree": 4, "disagree": 0}, "on_each_pair's_order": {"agree": 6, "disagree": 0}, "mean_difference": 0.09, "mean_absolute_difference_as_percent_of_the_mean_size": 1.0, "mean_absolute_difference_in_changes_between_members_as_percent_of_their_mean_size": 27.2}, "CCSD(T) against ωB97M-V": {"on_each_member's_sign": {"agree": 4, "disagree": 0}, "on_each_pair's_order": {"agree": 6, "disagree": 0}, "mean_difference": 0.195, "mean_absolute_difference_as_percent_of_the_mean_size": 2.1, "mean_absolute_difference_in_changes_between_members_as_percent_of_their_mean_size": 5.9}}}, {"quantity": "the threshold at 0 K of dissociative attachment, with the electron on what remains, in eV", "methods_and_checks": ["A threshold is the least energy that an electron has to bring for the parts at rest, with no barrier or resonance calculated, and a negative one means that the step gives out energy. Single points in PySCF, in a triple-zeta basis with diffuse functions (quadruple zeta for CCSD(T)), on ωB97X-D3(BJ) structures, with a shared spin–orbit shift and, unless the value is vertical, zero-point energy. A member may never have been made. Each ion has the lowest form that any start reached. Other isomers weren't searched for, and may lie lower. Thresholds of attachment aren't checked against measurements."], "members": [{"member": "e⁻ + Sn(NMe2) → Sn⁻ + NMe2", "ωB97M-V": 1.36, "PBE0-D3(BJ)": 1.2, "r²SCAN-D4": 1.08, "B2GP-PLYP-D3(BJ)": 1.49, "CCSD(T)": 1.34}, {"member": "e⁻ + SnMe(NMe2) → SnMe⁻ + NMe2", "ωB97M-V": 1.85, "PBE0-D3(BJ)": 1.67, "r²SCAN-D4": 1.53, "B2GP-PLYP-D3(BJ)": 1.95, "CCSD(T)": 1.9}, {"member": "e⁻ + SnMe2(NMe2) → SnMe2⁻ + NMe2", "ωB97M-V": 0.83, "PBE0-D3(BJ)": 0.78, "r²SCAN-D4": 0.69, "B2GP-PLYP-D3(BJ)": 0.88, "CCSD(T)": 0.86}, {"member": "e⁻ + SnMe3(NMe2) → SnMe3⁻ + NMe2", "ωB97M-V": 1.15, "PBE0-D3(BJ)": 1.09, "r²SCAN-D4": 0.91, "B2GP-PLYP-D3(BJ)": 1.18, "CCSD(T)": 1.2}], "agreement": {"margin": 0.05, "all methods": {"on_each_member's_sign": {"agree": 4, "disagree": 0}, "on_each_pair's_order": {"agree": 6, "disagree": 0}}, "PBE0-D3(BJ) against ωB97M-V": {"on_each_member's_sign": {"agree": 4, "disagree": 0}, "on_each_pair's_order": {"agree": 6, "disagree": 0}, "mean_difference": -0.113, "mean_absolute_difference_as_percent_of_the_mean_size": 8.7, "mean_absolute_difference_in_changes_between_members_as_percent_of_their_mean_size": 15.0}, "r²SCAN-D4 against ωB97M-V": {"on_each_member's_sign": {"agree": 4, "disagree": 0}, "on_each_pair's_order": {"agree": 6, "disagree": 0}, "mean_difference": -0.245, "mean_absolute_difference_as_percent_of_the_mean_size": 18.9, "mean_absolute_difference_in_changes_between_members_as_percent_of_their_mean_size": 17.7}, "B2GP-PLYP-D3(BJ) against ωB97M-V": {"on_each_member's_sign": {"agree": 4, "disagree": 0}, "on_each_pair's_order": {"agree": 6, "disagree": 0}, "mean_difference": 0.0775, "mean_absolute_difference_as_percent_of_the_mean_size": 6.0, "mean_absolute_difference_in_changes_between_members_as_percent_of_their_mean_size": 10.7}, "CCSD(T) against ωB97M-V": {"on_each_member's_sign": {"agree": 4, "disagree": 0}, "on_each_pair's_order": {"agree": 6, "disagree": 0}, "mean_difference": 0.0275, "mean_absolute_difference_as_percent_of_the_mean_size": 2.9, "mean_absolute_difference_in_changes_between_members_as_percent_of_their_mean_size": 7.0}}}]}